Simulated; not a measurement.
{"formula": "CuPuH2Cl8", "space_group": "P-1", "property": "magnetic ordering temperature, exchange couplings and magnons", "method": {"name": "r²SCAN+U+rVV10 (U = 3 eV on Cu) fit to collinear orders' energies, with a classical Monte Carlo", "program": "The DFT code and UppASD 6.0.2", "known_error": "Our tests had too few crystals with such spins to give its error."}, "notes": ["These values belong to the calculated collinear order, which may well not be the real one, and another order would have others.", "The couplings are from the energies of collinear orders, with the relaxed crystal held. 24 runs were made, in cells of up to 24 atoms. The k-meshes have 16 to 36 points.", "The Curie–Weiss temperature is much rougher than an ordering temperature, and can have the wrong sign where couplings compete.", "With a U the couplings and magnons may still be too strong. Classical spins order too low, which can hide that in the temperature.", "The remaining notes are on the crystal's structure and ground state.", "A partly filled 5f shell has several states in r²SCAN, and a calculation can end in one that is up to 0.1 eV per atom above the lowest, with another gap and another ranking of the magnetic orders.", "r²SCAN puts the filled 5f levels of plutonium too high and the empty ones too low, so the real gap may be much wider than r²SCAN's, as it was by 1.5 to 2 eV in our tests of three dioxides.", "With spin–orbit coupling a gap in r²SCAN+U+rVV10 is usually too narrow, so it needn't be nearer the real one than the gap without.", "r²SCAN+U+rVV10 can choose the wrong magnetic order, or give one to a crystal that really has none."], "caution": "Some of these results are doubtful; see the notes after them.", "values": {"curie_temperature_K": null}, "structure": {"cell": {"a": 6.006, "b": 7.344, "c": 7.299, "alpha": 119.99, "beta": 87.54, "gamma": 89.56}, "sites": [["Cu", "1a", 0, 0, 0], ["Pu", "1c", 0, 0.5, 0], ["H", "2i", 0.2766, 0.9913, 0.3492], ["Cl", "2i", 0.2206, 0.6957, 0.832], ["Cl", "2i", 0.224, 0.1366, 0.836], ["Cl", "2i", 0.2672, 0.6642, 0.2985], ["Cl", "2i", 0.2651, 0.1715, 0.3549]], "relaxed_in": "r²SCAN+U+rVV10 (U = 3 eV on Cu)", "starting_structure": "a calculated one from the Alexandria database"}, "ground_state": {"method": "r²SCAN+U+rVV10", "program": "dft", "energy_above_hull_meV_per_atom": 35, "magnetic_order": "ferrimagnetic", "kind_of_order_is_decided_in_this_method": false}, "notes_on_the_results": {"notes": ["Because of the f moments of Pu, none of the figures below is given as a value.", "They are fitted to E = −Σ J e·e over pairs of unit vectors, so a positive J favours parallel spins. There are 11 couplings, out to 7.3 Å, which take in those of longer bonds. Of the couplings, 7 are too small to tell from none, and taken as none. The fit has no separate term for one bond within that reach, at 7.06 Å, so its coupling is either missing or taken in by others. The fit misses the energies by 0.04 meV per spin, where those energies span 11 meV per spin. The spins are Cu 1.0 and Pu 4.0 μB, by the orders' net moments. Spin–orbit coupling is left out, and the functional describes the f moments of Pu badly, so what follows may be far from the truth.", "The chief couplings in meV, each with the first atom's number of such neighbours and how their spins lie: Cu–Pu −5.39 (2 at 3.67 Å, opposed), −0.03 (2 at 6.32 Å, opposed), −0.23 (2 at 7.02 Å, opposed); Pu–Pu +0.13 (2 at 7.32 Å, parallel).", "All of one atom's couplings add up to: Cu +11.3, Pu +11.6 meV. In such a sum each counts as positive where it favours this order. In the model, parallel spins lie 11 meV per spin above this order, with the structure held.", "In the model this order is stable against every small turn, so no spiral, canting or other order lies lower.", "In a classical Monte Carlo (UppASD) it orders at 13 K, against 44 K in mean field. The Curie–Weiss temperature is −20 K for these classical spins. In a ferrimagnet the Curie–Weiss temperature describes only the susceptibility far above the transition, and says little about the transition itself.", "Magnons, by UppASD's linear spin-wave theory without anisotropy: their band is 23 meV wide, and the stiffness D of ħω = Dq² is 18 meV Å², the geometric mean of three principal values that run from 5.2 to 100. That is an exchange stiffness A of 0.08 pJ/m.", "With the same couplings, quantum spins that all had one S would have mean-field and Curie–Weiss temperatures (S + 1)/S times as large as these classical ones. But the model's moments differ in size, and if the real spins do too, no such factor holds.", "The remaining notes are on the crystal's structure and ground state.", "The crystal's relaxation moved far from the starting structure.", "The ground state's moments on plutonium are the spins alone, without the orbital moments that spin–orbit coupling brings. The real moments on plutonium, and their order, may be quite different, or they may vanish.", "The magnetic order is undecided, since the lowest states are too close to rank with confidence.", "The gap depends on the order: in r²SCAN+U+rVV10 and on the same k-points, another state, with opposed spins and no net moment, has a gap that is 0.06 eV wider."]}, "run_times": {"this_property": ["r²SCAN+U+rVV10 single point, 24 runs (spin-polarised): from 37 s (12 atoms, 36 k-points) to 2.2 min (24 atoms, 18 k-points) on 16 vCPUs (Intel Xeon), summing to 35 min.", "UppASD, classical Heisenberg Monte Carlo temperature scan with the model's ground state and spin waves (2 spins and 7 couplings per cell, supercells of some thousands of spins): 19 s on 16 vCPUs (Intel Xeon).", "Together these used 9.4 vCPU-hours."]}}